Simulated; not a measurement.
{"formula": "Mn4Co4GeSi3", "space_group": "Pm", "property": "Bader charges", "method": {"name": "r²SCAN, with Bader's analysis of the density", "program": "our DFT code", "known_error": "In our tests on over 100 crystals, our DFT code's and VASP's mean charges of an element differed by 0.01 e in the median, and by about 0.3 e at most, in perchlorates, where our DFT code's match a calculation with all the electrons."}, "notes": ["Sites are numbered by element in the order of the structure's list, and are given only where an element's atoms differ by 0.05 e or more.", "A Bader charge is not an oxidation state: in a salt it's usually smaller, and in an alloy it also counts how the atoms share the space.", "Our own script averages the atoms' charges, and gives any maximum of the density on a bond between two like atoms of a non-metal or metalloid to those atoms.", "Electrons between the atoms, as in an electride, count as an atom's unless the density has a maximum there.", "The remaining notes are on the crystal's structure and ground state.", "r²SCAN puts the magnetic metals Cr, Fe and Co too low in energy beside many of their compounds, so one that has been made can seem unstable, most of all where that element is among its competing phases.", "r²SCAN can give a metal moments that are too large, or that the real one lacks, and can choose the wrong order.", "r²SCAN's large moments on Mn made several metals' volumes over 5% too large in our tests."], "values": {"mean_charges_e": {"Mn": 0.73, "Co": -0.62, "Ge": -0.39, "Si": -0.02}, "charges_of_unlike_sites_e": {"Co1": -0.59, "Co2": -0.63, "Co3": -0.69, "Co4": -0.57, "Si1": -0.07, "Si2": -0.02, "Si3": 0.04}, "mean_basin_volumes_Å3": {"Mn": 10.8, "Co": 12.6, "Ge": 14.8, "Si": 12.8}}, "structure": {"cell": {"a": 5.806, "b": 3.731, "c": 6.787, "beta": 90.29}, "sites": [["Mn", "1a", 0, 0, 0], ["Mn", "1a", 0.4964, 0, 0.1201], ["Mn", "1b", 0.0368, 0.5, 0.6183], ["Mn", "1b", 0.525, 0.5, 0.4907], ["Co", "1a", 0.3425, 0, 0.75], ["Co", "1a", 0.8521, 0, 0.359], ["Co", "1b", 0.1729, 0.5, 0.2491], ["Co", "1b", 0.6667, 0.5, 0.8723], ["Ge", "1a", 0.7401, 0, 0.6865], ["Si", "1a", 0.2355, 0, 0.4264], ["Si", "1b", 0.2869, 0.5, 0.9307], ["Si", "1b", 0.7882, 0.5, 0.1854]], "relaxed_in": "r²SCAN", "starting_structure": "a calculated one from the Materials Project"}, "ground_state": {"method": "r²SCAN", "program": "our DFT code", "energy_above_hull_meV_per_atom": 19, "magnetic_order": "ferromagnetic"}, "run_times": {"this_property": ["Our DFT code, r²SCAN single point with Bader charges (12 atoms, 600 k-points, spin-polarised): 1.9 min on 16 vCPUs (AMD EPYC)."]}}